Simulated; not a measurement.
{"formula": "Sr5LaAg6", "space_group": "Immm", "property": "electric field gradients and quadrupole couplings", "method": {"name": "r²SCAN", "program": "dft", "known_error": "In our tests on 74 crystals, 83 quadrupole couplings of various elements lay typically 10% from the measured ones, and within 25% four times in five, though small ones can be far off."}, "notes": ["The gradients are for atoms at rest. Vzz is the tensor's principal value of largest size. A coupling is the size of eQVzz/h, for the isotope's tabulated quadrupole moment Q (Stone, IAEA, INDC(NDS)-0833, 2021). A site's number counts its element's sites in the structure's order."], "caution": "Some of these results are doubtful; see the notes after them.", "values": {"sites": {"Sr1": {"Vzz_1e21_V_per_m2": -1.33, "asymmetry": 0.84, "isotope": "87Sr", "quadrupole_coupling_size_MHz": 9.84, "highest_NQR_line_MHz": 1.54}, "Sr2": {"Vzz_1e21_V_per_m2": 0.97, "asymmetry": 0.28, "isotope": "87Sr", "quadrupole_coupling_size_MHz": 7.19, "highest_NQR_line_MHz": 1.19}, "Sr3": {"Vzz_1e21_V_per_m2": -0.14, "asymmetry": 0.64, "isotope": "87Sr", "quadrupole_coupling_size_MHz": 1.05, "highest_NQR_line_MHz": 0.169}, "La": {"Vzz_1e21_V_per_m2": -1.69, "asymmetry": 0.39, "Vzz_axis": "along a", "isotope": "139La", "quadrupole_coupling_size_MHz": 8.43, "highest_NQR_line_MHz": 1.78}, "Ag1": {"Vzz_1e21_V_per_m2": 0.71, "asymmetry": 0.9}, "Ag2": {"Vzz_1e21_V_per_m2": -0.86, "asymmetry": 0.25}}}, "structure": {"cell": {"a": 5.506, "b": 7.709, "c": 16.494}, "sites": [["Sr", "2a", 0, 0, 0], ["Sr", "4i", 0, 0, 0.3291], ["Sr", "4j", 0.5, 0, 0.1632], ["La", "2d", 0.5, 0, 0.5], ["Ag", "4h", 0, 0.2266, 0.5], ["Ag", "8l", 0, 0.2601, 0.1613]], "relaxed_in": "r²SCAN", "starting_structure": "a calculated one from the Alexandria database"}, "ground_state": {"method": "r²SCAN", "program": "dft", "energy_above_hull_meV_per_atom": 48, "magnetic_order": "none"}, "notes_on_the_results": {"notes": ["At Sr1, Sr2, Sr3, Ag1 and Ag2, a coarser mesh of k-points may change the gradient by up to a quarter, or by 0.04 × 10²¹ V/m² where it is small.", "Where the asymmetry is near 1, Vzz's sign and axis say little."]}, "run_times": {"this_property": ["r²SCAN single point with electric field gradients, 2 runs (12 atoms): 14 s (540 k-points) and 15 s (243 k-points) on 16 vCPUs."]}}